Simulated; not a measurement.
{"formula": "SbP5O15", "space_group": "P2_1/m", "property": "band gap", "method": {"name": "HSE06, without phonons or spin–orbit coupling, but for the values that name the coupling", "program": "dft", "known_error": "In our tests on 31 oxides and halides of Zn, Cd, Ga, In, Ge, Sn or Sb, HSE06's gap was nearly always narrower than the measured one, by 0.55 eV on average."}, "notes": ["The change that spin–orbit coupling makes to the gap is from HSE06 made self-consistent with it.", "Coordinates of k are in the reciprocal axes of the conventional cell."], "caution": "The crystal's structure or ground state is in some doubt; see the notes after the results.", "values": {"band_gap_eV": 2.71, "gap_type": "indirect", "valence_top_at": "zone-boundary point k = (0.5, 0, 0)", "conduction_bottom_at": "Γ", "least_direct_gap_eV": 2.76, "least_direct_gap_at": "Γ", "band_gap_with_spin_orbit_eV": 2.72, "least_direct_gap_with_spin_orbit_eV": 2.77}, "structure": {"cell": {"a": 5.253, "b": 13.673, "c": 7.707, "beta": 102.21}, "sites": [["Sb", "2a", 0, 0, 0], ["P", "2e", -0.1876, 0.25, 0.5719], ["P", "4f", 0.1755, 0.582, 0.6611], ["P", "4f", 0.4906, 0.6416, 1.0107], ["O", "2e", -0.0494, 0.25, 0.7579], ["O", "2e", 0.4975, 0.25, 0.9217], ["O", "2e", 0.5297, 0.25, 0.5059], ["O", "4f", -0.0407, 0.5634, 0.7729], ["O", "4f", -0.0543, 0.1614, 0.4703], ["O", "4f", 0.2368, 0.101, -0.0608], ["O", "4f", 0.2974, 0.4962, 0.6049], ["O", "4f", 0.3038, 0.5848, 0.0991], ["O", "4f", 0.3925, 0.6461, 0.8085]], "relaxed_in": "r²SCAN+rVV10", "starting_structure": "a calculated one from the Materials Project"}, "ground_state": {"method": "r²SCAN+rVV10", "program": "dft", "energy_above_hull_meV_per_atom": 96, "band_gap_eV": 1.61, "band_gap_with_spin_orbit_eV": 1.62, "magnetic_order": "none"}, "notes_on_the_results": {"notes": ["The remaining notes are on the crystal's structure and ground state.", "The crystal's relaxation moved far from the starting structure."]}, "run_times": {"this_property": ["HSE06 single point with band energies (42 atoms, 24 k-points, bands at 5 k-points): 47 s on 32 vCPUs (Intel Xeon).", "HSE06 single point with band energies (42 atoms, 8 k-points, bands at 1 k-point): 27 s on 16 vCPUs (AMD EPYC).", "HSE06+SOC single point with band energies (42 atoms, 8 k-points, bands at 1 k-point): 77 s on 32 vCPUs (AMD EPYC).", "Together these used 73 vCPU-minutes."]}}